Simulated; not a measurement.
{"material": "amorphous SiO₂/largely crystalline HfO₂ with an oxide layer of 75% Na and 25% Ti", "family": "dipole layers between amorphous silica and largely crystalline hafnia", "design": {"dopant": "Ti", "codopant": "Na", "share": 75}, "added_cations_1e14_per_cm2": {"Na": 5.44, "Ti": 1.81}, "method": "Learned potentials made this structure. NEP89 quenched the two films, and PET-MAD relaxed them, and then, with every mass set to 25 u, melted the middle of the stack at 5000 K, held it at 3200 K for 4.5 ps, cooled it to 1400 K in 9 ps and then to 100 K, and relaxed it. r²SCAN at 500 eV (PAW, Γ point, dipole correction) then relaxed it for up to 12 steps, towards 0.12 eV/Å. Atoms tagged 0 stayed where the potentials put them, and those tagged 2 moved as one body. The undoped stacks' and crystalline oxides' values were calculated beforehand in the DFT code, with the same PAW files. A threshold shift is the vacuum step of a blank, which is the same stack with a layer of HfO₂, less this stack's.", "check_against_measurements": "This method missed its check: for six elements, differences between mean shifts were 0.32 V off, where 0.25 was allowed and predicting no change gives 0.44. That supports a large change's direction, and not its size. The other quantities are unchecked. No measured shift was compared for Na. Measured with Ti alone, in other stacks: about +0.25 V for 1 nm of its oxide (Maeng et al., Applied Physics Letters 96, 082905, 2010).", "limits": "There is no silicon channel, gate metal or fixed charge, and the layer was put at the interface by hand. The potentials have no explicit long-range electrostatics. PET-MAD's energies favour large dipoles more than r²SCAN's do, so it probably exaggerates differences between layers. The slab's free faces can set its gap. The melt's height is fixed by an assumed volume for each oxide, which the added thickness mostly repeats.", "note": "This is one small glass. Its step scatters from glass to glass by 0.6 to 1.2 V, depending on the layer, so only the mean of many is a prediction. A state's shares are as the DFT code divides it among the atoms, and another division would give other shares.", "zero_of_the_shifts": "The blank only adds HfO₂ to HfO₂, which should shift nothing, yet its vacuum step lies 0.26 ± 0.05 V from that of the stack with no layer, for an unknown cause. So the zero of these shifts is unsure by about that much, and those from the blank were mostly more negative than the measured ones.", "threshold_shift_of_all_cells_V": {"mean": -1.309, "standard_error": 0.075, "cells": 128, "mean_from_the_stack_with_no_layer": -1.045}, "r2SCAN": {"vacuum_step_hafnia_less_silica_eV": 0.239, "slab_gap_eV": 3.762, "highest_filled_state_shares": {"O": 0.95, "Si": 0.0, "Hf": 0.05, "Na": 0.0, "Ti": 0.0}, "lowest_empty_state_shares": {"O": 0.22, "Si": 0.0, "Hf": 0.06, "Na": 0.01, "Ti": 0.71}, "threshold_shift_V": -1.758, "largest_force_left_eV_per_angstrom": 0.091, "dopants": {"Na": {"effective_coordination_number": 3.67, "oxygen_bond_angstrom": 2.406, "share_of_its_oxygens_on_Si": 0.8, "share_of_its_oxygens_on_Hf": 0.35}, "Ti": {"effective_coordination_number": 4.54, "oxygen_bond_angstrom": 1.872, "share_of_its_oxygens_on_Si": 0.1, "share_of_its_oxygens_on_Hf": 0.9}}, "Si_O_Si_bridges": 42, "oxygens_on_one_Si": 12, "O_O_bonds": 0}, "structure_from_the_learned_potentials": {"cell_angstrom": [10.5, 10.5, 29.0], "elements": "O Si O Si O O O Si O O Si Si O O Si Si O Si O Si O O O O O O Si O O Si Si O Si O O O O O O O O O Si O Si Si Si Si O O O O O O O O Si Si O O O O Si Si O O Si O O O O Si O O Hf O Hf O O O O O O O Hf Hf O Hf O O O O O O O O O O O Hf O Hf O O O Hf Hf O Hf O Hf O O O O Hf O O O O O Hf Hf Hf O Hf O Hf O O O O O Hf Hf O Hf Hf Hf O Hf O Hf O O O Na Na O Na Ti O O O Na O Na Na Ti", "tags": "100110101110011100010110001110011100100000011001011110001000101100111110121121111111111222122111222222212111222122212121222111112221211222211122111111111111111", "positions_angstrom": [[7.16, 3.512, 11.958], [8.084, 5.656, 6.863], [2.458, 1.23, 8.06], [0.483, 1.611, 12.44], [4.043, 6.063, 10.195], [4.621, 7.228, 5.768], [2.538, 2.853, 10.094], [8.967, 0.831, 7.448], [3.608, 6.93, 12.794], [5.902, 1.182, 12.558], [2.874, 3.301, 11.621], [7.81, 8.662, 7.065], [7.625, 8.585, 8.698], [9.877, 9.148, 11.067], [3.01, 6.268, 11.488], [6.448, 9.05, 9.835], [8.011, 5.58, 8.492], [2.859, 3.557, 6.031], [8.404, 7.239, 6.537], [8.51, 8.451, 11.462], [5.014, 1.647, 7.506], [8.872, 6.861, 15.168], [9.796, 2.782, 12.277], [6.356, 9.006, 6.433], [0.539, 3.223, 8.228], [4.599, 8.04, 8.232], [5.907, 2.431, 11.616], [9.168, 4.564, 10.543], [3.391, 4.957, 17.767], [5.016, 5.669, 6.183], [3.93, 6.607, 8.658], [5.373, 8.253, 10.67], [1.217, 7.387, 9.464], [2.36, 4.822, 11.788], [9.648, 1.973, 6.499], [4.716, 5.544, 7.76], [7.441, 9.58, 11.033], [10.43, 6.488, 9.216], [6.643, 5.344, 6.098], [5.637, 10.237, 9.022], [2.336, 6.854, 8.416], [2.965, 3.714, 7.642], [6.07, 1.26, 8.653], [8.266, 7.008, 10.7], [3.437, 10.066, 15.608], [10.417, 3.417, 6.709], [4.815, 8.59, 6.703], [9.293, 6.692, 13.632], [9.85, 0.458, 8.742], [1.473, 2.238, 19.933], [4.748, 3.364, 16.05], [0.125, 0.782, 13.72], [1.843, 7.26, 10.936], [3.967, 4.629, 5.436], [7.546, 1.38, 8.006], [0.984, 8.976, 9.308], [3.456, 2.404, 16.138], [3.644, 0.997, 6.918], [3.87, 9.921, 6.488], [9.304, 4.615, 6.479], [4.489, 3.294, 11.828], [1.226, 3.705, 5.727], [8.993, 5.925, 9.723], [8.747, 3.967, 11.994], [8.76, 9.914, 6.66], [3.258, 1.998, 5.671], [0.044, 10.165, 9.992], [2.006, 3.115, 15.928], [5.984, 2.161, 9.983], [1.956, 2.365, 12.557], [8.825, 5.234, 13.04], [2.073, 2.758, 8.594], [7.014, 9.866, 18.017], [3.25, 9.008, 21.743], [5.066, 3.643, 18.156], [7.116, 7.369, 17.767], [1.497, 7.894, 22.028], [0.381, 5.381, 17.318], [1.602, 10.294, 19.292], [4.829, 9.448, 16.185], [6.718, 4.791, 17.842], [8.394, 2.367, 19.926], [10.032, 9.889, 17.878], [1.681, 5.111, 19.739], [3.105, 1.097, 19.462], [3.298, 6.272, 19.422], [4.817, 10.324, 19.214], [10.248, 10.481, 23.131], [8.497, 4.078, 23.557], [4.996, 4.078, 23.564], [1.133, 8.086, 15.912], [8.499, 1.272, 23.506], [1.5, 9.332, 23.555], [2.364, 10.197, 16.799], [5.007, 5.092, 19.671], [8.763, 5.138, 19.068], [10.247, 9.008, 21.742], [8.496, 9.33, 23.557], [4.997, 6.521, 23.507], [3.249, 5.228, 23.133], [10.245, 1.231, 21.546], [3.25, 10.477, 23.134], [1.494, 6.522, 23.5], [9.878, 7.481, 17.99], [1.494, 1.274, 23.503], [10.326, 0.955, 19.367], [1.343, 8.746, 17.821], [8.419, 7.968, 12.993], [6.748, 10.479, 23.133], [3.25, 3.758, 21.742], [8.496, 2.643, 22.031], [8.787, 4.148, 16.293], [6.744, 3.759, 21.743], [3.249, 1.231, 21.551], [4.998, 9.329, 23.56], [0.066, 6.107, 19.494], [6.742, 6.482, 21.551], [9.931, 2.086, 17.793], [6.745, 9.01, 21.741], [1.426, 7.665, 19.776], [10.247, 6.48, 21.547], [8.496, 7.894, 22.031], [6.746, 5.227, 23.135], [8.37, 3.284, 18.065], [3.315, 7.794, 18.0], [6.711, 0.883, 19.45], [3.067, 9.233, 14.271], [2.063, 7.442, 14.303], [1.5, 4.08, 23.557], [3.249, 6.481, 21.549], [5.001, 1.272, 23.509], [5.201, 7.6, 19.802], [8.499, 6.519, 23.501], [8.772, 6.02, 16.91], [5.24, 8.756, 18.009], [10.249, 3.756, 21.742], [4.998, 7.891, 22.032], [1.499, 2.642, 22.029], [10.248, 5.228, 23.13], [0.34, 7.025, 13.365], [6.776, 6.18, 19.446], [8.56, 10.327, 19.855], [4.997, 2.641, 22.034], [6.746, 1.233, 21.549], [6.682, 2.161, 17.871], [3.728, 1.136, 15.163], [5.942, 1.929, 14.701], [5.962, 6.212, 11.598], [5.009, 2.354, 19.88], [3.437, 9.646, 9.73], [8.55, 8.918, 18.593], [0.682, 0.795, 10.961], [3.532, 2.08, 17.754], [8.361, 7.642, 19.992], [10.1, 9.549, 14.966], [2.495, 5.768, 15.203], [10.409, 2.335, 15.533], [5.058, 9.516, 12.803], [1.973, 4.853, 16.611]]}, "structure_after_r2SCAN": {"cell_angstrom": [10.5, 10.5, 29.0], "elements": "O Si O Si O O O Si O O Si Si O O Si Si O Si O Si O O O O O O Si O O Si Si O Si O O O O O O O O O Si O Si Si Si Si O O O O O O O O Si Si O O O O Si Si O O Si O O O O Si O O Hf O Hf O O O O O O O Hf Hf O Hf O O O O O O O O O O O Hf O Hf O O O Hf Hf O Hf O Hf O O O O Hf O O O O O Hf Hf Hf O Hf O Hf O O O O O Hf Hf O Hf Hf Hf O Hf O Hf O O O Na Na O Na Ti O O O Na O Na Na Ti", "tags": "100110101110011100010110001110011100100000011001011110001000101100111110121121111111111222122111222222212111222122212121222111112221211222211122111111111111111", "positions_angstrom": [[7.202, 3.516, 11.926], [8.084, 5.656, 6.863], [2.458, 1.23, 8.06], [0.522, 1.535, 12.446], [4.044, 5.993, 10.157], [4.621, 7.228, 5.768], [2.552, 2.812, 10.086], [8.967, 0.831, 7.448], [3.743, 6.757, 12.714], [5.992, 1.172, 12.503], [2.884, 3.267, 11.611], [7.81, 8.662, 7.065], [7.625, 8.585, 8.698], [9.83, 9.119, 11.012], [3.015, 6.197, 11.44], [6.442, 9.022, 9.852], [8.011, 5.58, 8.492], [2.859, 3.557, 6.031], [8.404, 7.239, 6.537], [8.553, 8.335, 11.525], [5.014, 1.647, 7.506], [9.215, 6.526, 15.221], [9.794, 2.644, 12.224], [6.356, 9.006, 6.433], [0.539, 3.223, 8.228], [4.599, 8.04, 8.232], [5.939, 2.446, 11.597], [9.22, 4.484, 10.488], [4.033, 4.486, 17.743], [5.016, 5.669, 6.183], [3.93, 6.607, 8.658], [5.307, 8.24, 10.627], [1.222, 7.388, 9.465], [2.319, 4.772, 11.733], [9.648, 1.973, 6.499], [4.716, 5.544, 7.76], [7.394, 9.404, 11.154], [10.43, 6.488, 9.216], [6.643, 5.344, 6.098], [5.637, 10.237, 9.022], [2.336, 6.854, 8.416], [2.965, 3.714, 7.642], [6.07, 1.26, 8.653], [8.265, 6.925, 10.722], [4.027, 9.577, 15.728], [10.417, 3.417, 6.709], [4.815, 8.59, 6.703], [9.565, 6.528, 13.663], [9.85, 0.458, 8.742], [2.07, 1.672, 19.938], [5.383, 2.869, 16.095], [0.254, 0.709, 13.752], [1.885, 7.25, 10.921], [3.967, 4.629, 5.436], [7.546, 1.38, 8.006], [0.984, 8.976, 9.308], [4.077, 1.935, 16.175], [3.644, 0.997, 6.918], [3.87, 9.921, 6.488], [9.304, 4.615, 6.479], [4.498, 3.269, 11.819], [1.226, 3.705, 5.727], [9.008, 5.876, 9.726], [8.813, 3.892, 11.952], [8.76, 9.914, 6.66], [3.258, 1.998, 5.671], [0.037, 10.145, 9.986], [2.667, 2.694, 15.878], [5.988, 2.186, 9.962], [1.98, 2.323, 12.55], [9.015, 5.128, 12.996], [2.073, 2.758, 8.594], [7.606, 9.306, 18.069], [3.86, 8.407, 21.766], [5.655, 3.096, 18.223], [7.726, 6.799, 17.794], [2.108, 7.293, 22.052], [1.026, 4.899, 17.283], [2.161, 9.722, 19.402], [5.412, 8.88, 16.2], [7.298, 4.219, 17.922], [9.031, 1.804, 19.919], [10.625, 9.384, 17.931], [2.298, 4.52, 19.729], [3.687, 0.52, 19.466], [3.898, 5.714, 19.446], [5.401, 9.758, 19.207], [10.859, 9.88, 23.154], [9.107, 3.477, 23.58], [5.606, 3.477, 23.588], [1.547, 7.751, 16.008], [9.11, 0.671, 23.529], [2.11, 8.731, 23.578], [3.015, 9.709, 16.976], [5.584, 4.517, 19.734], [9.386, 4.592, 19.058], [10.858, 8.407, 21.765], [9.107, 8.729, 23.58], [5.608, 5.92, 23.531], [3.86, 4.627, 23.156], [10.855, 0.63, 21.57], [3.86, 9.876, 23.157], [2.105, 5.921, 23.523], [10.506, 6.952, 18.078], [2.104, 0.673, 23.527], [10.897, 0.453, 19.382], [1.945, 8.219, 17.953], [8.692, 7.814, 13.04], [7.358, 9.878, 23.157], [3.861, 3.157, 21.766], [9.107, 2.042, 22.054], [9.352, 3.711, 16.304], [7.354, 3.158, 21.767], [3.86, 0.63, 21.574], [5.609, 8.728, 23.584], [0.681, 5.516, 19.529], [7.353, 5.881, 21.575], [10.519, 1.566, 17.759], [7.356, 8.409, 21.764], [2.052, 7.066, 19.82], [10.858, 5.879, 21.57], [9.107, 7.293, 22.054], [7.357, 4.626, 23.158], [8.959, 2.764, 18.066], [3.898, 7.258, 18.027], [7.293, 0.331, 19.466], [3.489, 8.844, 14.389], [2.381, 7.117, 14.379], [2.111, 3.479, 23.58], [3.86, 5.88, 21.573], [5.612, 0.671, 23.533], [5.805, 7.028, 19.805], [9.11, 5.918, 23.524], [9.388, 5.58, 16.917], [5.84, 8.189, 18.027], [10.859, 3.155, 21.765], [5.608, 7.29, 22.055], [2.11, 2.041, 22.053], [10.859, 4.627, 23.153], [0.63, 6.793, 13.413], [7.374, 5.612, 19.478], [9.15, 9.769, 19.907], [5.607, 2.04, 22.057], [7.357, 0.632, 21.573], [7.282, 1.616, 17.902], [4.347, 0.63, 15.246], [6.577, 1.684, 14.622], [5.898, 6.215, 11.705], [5.609, 1.762, 19.904], [3.45, 9.59, 9.869], [9.155, 8.385, 18.659], [0.712, 0.729, 10.971], [4.096, 1.602, 17.787], [8.945, 7.067, 20.018], [10.769, 9.639, 15.447], [3.002, 5.445, 15.166], [10.97, 2.229, 15.538], [5.192, 9.54, 12.796], [2.629, 4.436, 16.576]]}, "run_times": ["melt and quench of 2 cells with the learned potential PET-MAD, 64 runs (159 atoms): 2,550 to 6,234 s each on 4 vCPUs (AMD EPYC, Intel Xeon).", "r²SCAN relaxation, 128 runs (159 atoms): 99 to 938 s each on 16 vCPUs (AMD EPYC, Intel Xeon).", "HSE06 single point, 4 runs (159 atoms): 542 to 815 s each on 16 vCPUs (AMD EPYC, Intel Xeon)."]}